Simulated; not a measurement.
{"formula": "MoO(PO4)", "space_group": "P4/n", "property": "phonon spectrum", "method": {"name": "harmonic phonons by finite displacements in r²SCAN+U+rVV10", "program": "The DFT code for the forces and phonopy 4.13 for the interpolation, with our own scripts for the force constants and sums", "known_error": "In our tests of r²SCAN on magnetic insulators, mostly with a U, the highest optical frequency at Γ, without any longitudinal shift, was typically 1% from the measured one and at worst 35% (17 crystals), and the entropy, which lacks the spins' part, up to 22% too low (4)."}, "notes": ["The force constants are from frozen waves at 7 distinct wavevectors, on a superlattice that is at least 14 Å across.", "The LO–TO splitting is from Born charges and ε∞ found by perturbation theory with PBEsol+U, on the crystal as relaxed in PBEsol+U, with a U of 4.38 eV on Mo, so the longitudinal modes and the highest frequency are less sure than the rest.", "The optical frequencies at Γ are without the shift of the longitudinal modes.", "The sums over the modes are given whether or not the crystal survives to each temperature, and leave out anharmonicity, thermal expansion and the spins' part.", "An instability between the calculated wavevectors could be missed, as could a weak one to a uniform strain.", "The Debye temperature is that of a Debye spectrum with the same mean frequency, and can lie far from the usual one, which rests on the sound waves.", "The dispersion's lines are in the reciprocal axes of the conventional cell, and run from Γ up to the wave that doubles the primitive cell. A point with * is interpolated, which is least sure for the lowest branches, and can make a real mode imaginary. At ζ = 0 the longitudinal modes have their shift for that direction.", "The remaining notes are on the crystal's structure and ground state.", "r²SCAN+U+rVV10 can choose the wrong magnetic order, or give one to a crystal that really has none.", "A U can give moments to a compound with one d electron that really has none, as it does the metal SrVO₃, and VO₂, whose ions really pair."], "caution": "The crystal's structure or ground state is in some doubt; see the notes after the results.", "structure": {"origin_choice": 2, "cell": {"a": 6.181, "c": 4.162}, "sites": [["Mo", "2c", 0.25, 0.25, 0.3081], ["P", "2a", 0.25, 0.75, 0], ["O", "2c", 0.25, 0.25, 0.7127], ["O", "8g", 0.0578, 0.6863, 0.788]], "relaxed_in": "r²SCAN+U+rVV10 (U = 2.7 eV on Mo)", "starting_structure": "a calculated one from the Materials Project"}, "values": {"has_imaginary_modes": false, "highest_frequency_cm-1": 1203, "optical_frequencies_at_gamma_cm-1": [133, 133, 152, 182, 216, 216, 220, 220, 249, 255, 287, 289, 289, 297, 297, 355, 355, 370, 370, 378, 439, 442, 455, 588, 588, 603, 615, 621, 621, 917, 917, 1003, 1003, 1014, 1014, 1022, 1057, 1073, 1143], "highest_longitudinal_frequency_at_gamma_cm-1": 1203, "frequencies_at_zone_boundary_cm-1": {"Z": [87, 87, 136, 140, 140, 158, 192, 192, 201, 201, 209, 254, 259, 259, 266, 287, 287, 288, 368, 368, 379, 397, 397, 404, 418, 442, 583, 583, 608, 608, 633, 644, 996, 1003, 1003, 1006, 1006, 1026, 1042, 1054, 1077, 1183], "X": [87, 87, 93, 93, 173, 173, 201, 201, 211, 211, 239, 239, 268, 268, 285, 285, 321, 321, 358, 358, 374, 374, 420, 420, 462, 462, 581, 581, 613, 613, 622, 622, 918, 918, 1007, 1007, 1016, 1016, 1066, 1066, 1177, 1177], "A": [118, 118, 142, 142, 161, 161, 170, 170, 223, 223, 250, 250, 264, 264, 293, 293, 320, 320, 327, 327, 373, 373, 425, 425, 442, 442, 564, 564, 586, 586, 662, 662, 986, 986, 1007, 1007, 1025, 1025, 1050, 1050, 1153, 1153], "R": [119, 119, 133, 133, 150, 150, 182, 182, 196, 196, 248, 248, 266, 266, 278, 278, 307, 307, 356, 356, 381, 381, 418, 418, 425, 425, 576, 576, 596, 596, 652, 652, 990, 990, 1005, 1005, 1016, 1016, 1058, 1058, 1142, 1142], "M": [124, 124, 124, 124, 184, 184, 186, 186, 214, 214, 247, 247, 261, 261, 308, 308, 328, 328, 328, 328, 371, 371, 433, 433, 487, 487, 570, 570, 596, 596, 624, 624, 919, 919, 997, 997, 1030, 1030, 1063, 1063, 1196, 1196]}, "dispersion_cm-1": {"(ζ, 0, 0)": {"ζ = 0": [0, 0, 0, 133, 133, 152, 182, 216, 216, 220, 221, 249, 255, 287, 289, 295, 297, 297, 355, 355, 370, 378, 439, 442, 442, 455, 588, 603, 604, 615, 621, 621, 917, 917, 1003, 1014, 1014, 1022, 1057, 1073, 1143, 1187], "ζ = 1/4*": [45, 50, 85, 122, 147, 167, 185, 210, 213, 217, 227, 248, 257, 278, 289, 290, 301, 315, 347, 359, 369, 395, 415, 438, 448, 464, 579, 604, 604, 617, 619, 620, 917, 918, 1004, 1010, 1013, 1020, 1061, 1070, 1157, 1186], "ζ = 1/2": [87, 87, 93, 93, 173, 173, 201, 201, 211, 211, 239, 239, 268, 268, 285, 285, 321, 321, 358, 358, 374, 374, 420, 420, 462, 462, 581, 581, 613, 613, 622, 622, 918, 918, 1007, 1007, 1016, 1016, 1066, 1066, 1177, 1177]}, "(ζ, ζ, 0)": {"ζ = 0": [0, 0, 0, 133, 133, 152, 182, 216, 216, 220, 221, 249, 255, 287, 289, 295, 297, 297, 355, 355, 370, 378, 439, 442, 442, 455, 588, 603, 604, 615, 621, 621, 917, 917, 1003, 1014, 1014, 1022, 1057, 1073, 1143, 1187], "ζ = 1/4*": [63, 95, 105, 145, 148, 167, 183, 197, 216, 218, 233, 244, 261, 272, 296, 303, 303, 310, 342, 354, 364, 408, 408, 439, 456, 474, 584, 593, 599, 609, 618, 622, 918, 918, 1005, 1005, 1016, 1021, 1064, 1067, 1169, 1190], "ζ = 1/2": [124, 124, 124, 124, 184, 184, 186, 186, 214, 214, 247, 247, 261, 261, 308, 308, 328, 328, 328, 328, 371, 371, 433, 433, 487, 487, 570, 570, 596, 596, 624, 624, 919, 919, 997, 997, 1030, 1030, 1063, 1063, 1196, 1196]}, "(0, 0, ζ)": {"ζ = 0": [0, 0, 0, 133, 133, 152, 182, 216, 216, 220, 220, 249, 269, 287, 289, 289, 297, 297, 355, 355, 370, 370, 381, 439, 442, 455, 588, 588, 603, 621, 621, 633, 917, 996, 1003, 1003, 1014, 1014, 1022, 1057, 1073, 1203], "ζ = 1/4*": [63, 63, 87, 142, 142, 159, 192, 192, 193, 223, 223, 254, 262, 263, 263, 289, 297, 297, 362, 362, 379, 387, 387, 417, 436, 446, 585, 585, 612, 612, 616, 642, 963, 1006, 1006, 1011, 1011, 1024, 1026, 1055, 1074, 1190], "ζ = 1/2": [87, 87, 136, 140, 140, 158, 192, 192, 201, 201, 209, 254, 259, 259, 266, 287, 287, 288, 368, 368, 379, 397, 397, 404, 418, 442, 583, 583, 608, 608, 633, 644, 996, 1003, 1003, 1006, 1006, 1026, 1042, 1054, 1077, 1183]}}, "density_of_states": {"bin_width_cm-1": 100, "percent_of_modes": [3, 17, 19, 14, 9, 7, 7, 0, 0, 5, 14, 4, 0]}, "mean_frequency_cm-1": 500, "mean_frequency_by_element_cm-1": {"Mo": 278, "P": 645, "O": 515}, "debye_temperature_of_the_mean_frequency_K": 958, "widest_gap_cm-1": 255, "branch_groups": [{"branches": 26, "range_cm-1": [0, 489], "kinetic_energy_percent": {"O": 72, "Mo": 20}}, {"branches": 6, "range_cm-1": [564, 662], "kinetic_energy_percent": {"O": 61, "P": 33}}, {"branches": 10, "range_cm-1": [917, 1203], "kinetic_energy_percent": {"O": 76, "P": 21}}], "zero_point_energy_meV_per_atom": 92.9, "vibrational_free_energy_meV_per_atom": {"50 K": 93, "100 K": 92, "200 K": 85, "298 K": 73, "600 K": 3, "1000 K": -141}, "vibrational_entropy_J_per_K_mol_atoms": {"50 K": 0.7, "100 K": 3.2, "200 K": 9.6, "298 K": 15.3, "600 K": 28.6, "1000 K": 40.1}, "isochoric_heat_capacity_J_per_K_mol_atoms": {"50 K": 1.8, "100 K": 6.0, "200 K": 12.4, "298 K": 16.1, "600 K": 21.5, "1000 K": 23.5}, "isochoric_specific_heat_at_298_K_J_per_g_K": 0.545, "mean_on_site_force_constant_N_per_m": {"Mo": 704, "P": 974, "O": 354}, "rms_displacement_along_one_axis_at_298_K_Å": {"Mo": 0.063, "P": 0.065, "O": 0.088}, "rms_displacement_along_one_axis_at_0_K_Å": {"Mo": 0.032, "P": 0.038, "O": 0.057}, "rms_displacement_by_axis_at_298_K_Å": {"Mo": {"c": 0.073, "perpendicular to c": 0.057}, "P": {"c": 0.078, "perpendicular to c": 0.058}, "O": {"c": 0.094, "perpendicular to c": 0.085}}}, "ground_state": {"method": "r²SCAN+U+rVV10", "program": "dft", "energy_above_hull_meV_per_atom": 0, "magnetic_order": "ferromagnetic", "kind_of_order_is_decided_in_this_method": false}, "notes_on_the_results": {"notes": ["The zone's boundary is listed only where a wave doubles the cell. The softest mode there has 46% of its kinetic energy on Mo, 36% on O and 18% on P, and moves the atoms mostly perpendicular to c.", "The forces are those of its calculated ferromagnetic order at 0 K.", "The remaining notes are on the crystal's structure and ground state.", "The magnetic order is undecided, since the lowest states are too close to rank with confidence.", "The gap depends on the order: in r²SCAN+U+rVV10 and on the same k-points, another state, with opposed spins and no net moment, has a gap that is 0.25 eV wider.", "The gap in r²SCAN+U+rVV10 may be too narrow, but a U on Mo or W can also open a gap in a crystal that is really a metal."]}, "run_times": {"this_property": ["r²SCAN+U+rVV10 single point, 74 runs (spin-polarised): from 11 s (14 atoms, 256 k-points) to 2.5 min (56 atoms, 64 k-points) on 16 vCPUs (AMD EPYC), summing to 76 min.", "PBEsol+U single point, 5 runs (14 atoms, spin-polarised): from 7 s (45 k-points, light settings) to 18 s (216 k-points) on 4 vCPUs (AMD EPYC), summing to 48 s.", "PBEsol+U search for the lowest filling of the orbitals, 2 runs (14 atoms, 16 k-points, spin-polarised, light settings): 5 to 16 s each on 4 vCPUs (AMD EPYC).", "PBEsol+U relaxation (14 atoms, 54 k-points, spin-polarised, 8 steps): 18 s on 4 vCPUs (AMD EPYC).", "PBEsol+U single point with band energies (14 atoms, 216 k-points, bands at 71 k-points, spin-polarised): 10 s on 16 vCPUs (AMD EPYC).", "PBEsol+U single point with band energies, 2 runs (14 atoms, 216 k-points, spin-polarised): 15 s (bands at 10 k-points) and 17 s (bands at 19 k-points) on 4 vCPUs (AMD EPYC).", "PBEsol+U DFPT permittivity and Born charges with their ground state (14 atoms, 90 k-points, spin-polarised): 79 s on 16 vCPUs (AMD EPYC).", "phonopy, phonon spectrum and thermal properties from given force constants (14 atoms): 3 s on 4 vCPUs (AMD EPYC).", "phonopy, phonon density of states from given force constants (14 atoms): 2 s on 4 vCPUs (AMD EPYC).", "phonopy, phonon dispersion from given force constants (14 atoms): 2 s on 4 vCPUs (AMD EPYC).", "Together these used 21 vCPU-hours."]}}